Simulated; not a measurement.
{"material": "amorphous SiO₂/largely crystalline HfO₂ with an oxide layer of 75% Ga and 25% Tl", "family": "dipole layers between amorphous silica and largely crystalline hafnia", "design": {"dopant": "Tl", "codopant": "Ga", "share": 75}, "added_cations_1e14_per_cm2": {"Ga": 5.44, "Tl": 1.81}, "method": "Learned potentials made this structure. NEP89 quenched the two films, and PET-MAD relaxed them, and then, with every mass set to 25 u, melted the middle of the stack at 5000 K, held it at 3200 K for 4.5 ps, cooled it to 1400 K in 9 ps and then to 100 K, and relaxed it. r²SCAN in our DFT code at 500 eV (PAW, Γ point, dipole correction) then relaxed it for up to 12 steps, towards 0.12 eV/Å. Atoms tagged 0 stayed where the potentials put them, and those tagged 2 moved as one body. The undoped stacks' and crystalline oxides' values were calculated beforehand in our DFT code, with the same PAW files. A threshold shift is the vacuum step of a blank, which is the same stack with a layer of HfO₂, less this stack's.", "check_against_measurements": {"summary": "This method missed its check against measured shifts twice. At first, against the stack with no layer, only three of La, Al, Y, Mg and Sc had the right sign, where four were asked. The blank was brought in after that, and Ti, Ta, Sr and three lanthanides were tried, the last with Y standing in for them in the melt. Differences between layers were then 0.32 V off (root mean square), where 0.25 was allowed and predicting no change gives 0.44. Against the blank, ten of the 11 shifts were too negative, and two of the three measured as positive weren't reproduced. The most negative shift was about twice the largest reported for it, and for the four new elements with negative measured shifts, differences were no better than predicting none. So the check supports a large change's direction, and not its size. Most measured doses are unknown, and two values are inferred from abstracts. The other elements, and the gap, thickness and energy, are unchecked.", "properties": {"threshold shift": {"bar": "missed, with differences between layers 0.32 V off, where 0.25 was allowed and predicting no change gives 0.44, and two of three measured positive shifts not reproduced", "least_change_taken_as_resolved": "0.75 V"}}}, "limits": "There is no silicon channel, gate metal or fixed charge, and the layer was put at the interface by hand. The potentials have no explicit long-range electrostatics. PET-MAD's energies favour large dipoles more than r²SCAN's do, so it probably exaggerates differences between layers. The slab's free faces can set its gap. The melt's height is fixed by an assumed volume for each oxide, which the added thickness mostly repeats.", "zero_of_the_shifts": "The blank only adds HfO₂ to HfO₂, which should shift nothing, yet its vacuum step lies 0.26 ± 0.05 V from that of the stack with no layer, for an unknown cause. So the zero of these shifts is unsure by about that much, and those from the blank were mostly more negative than the measured ones.", "cells": 125, "threshold_shift_V": {"mean": -0.435, "standard_error": 0.077}, "added_thickness_angstrom": {"mean": 2.247, "standard_error": 0.022}, "slab_gap_r2SCAN_plus_HSE06_opening_eV": {"mean": 4.78, "standard_error": 0.049}, "energy_per_cation_from_crystalline_oxide_eV": {"mean": -0.034, "standard_error": 0.031}, "single_cells_shifts_V": [0.54, 0.38, 0.81, -0.83, -0.27, 0.45, -1.26, -0.66, -0.54, -2.03, -0.87, 0.47, -0.26, -0.47, -0.13, -0.27, -0.99, -0.6, -1.23, 0.27, -1.78, -1.25, -0.65, -0.42, 0.14, -0.36, -1.89, -0.32, 0.28, -1.34, -0.8, -0.76, -1.57, -1.3, 1.15, 0.77, -1.15, -1.59, 1.11, -0.56, -1.93, -0.46, -1.47, -0.22, -0.99, 0.08, 0.85, 0.49, -0.55, 0.66, -1.2, -0.19, 0.74, -0.31, -0.54, -0.57, 0.33, 0.25, 0.38, -0.3, -0.2, -0.76, -1.3, -0.5, 0.34, -0.2, -0.91, -0.08, -0.55, 0.15, 0.07, 1.05, -1.64, -0.61, -1.01, 0.52, -1.61, -2.36, -0.73, 0.3, -0.22, -0.13, -0.65, -0.83, 1.14, -0.44, -1.44, -1.0, -2.08, -0.87, 1.29, 0.16, -0.41, -0.07, -0.89, -2.55, -0.39, -1.12, -0.9, -0.27, -0.77, -1.13, 0.8, -0.76, -0.43, -0.58, 0.4, -0.79, 1.78, -0.61, -1.36, -0.81, 1.32, -2.97, -1.13, -0.03, -0.69, 0.38, 0.72, -0.57, 1.19, 0.1, -0.61, -0.38, -1.01], "report": "Means over 125 cells, each ± its standard error. Learned potentials melted, quenched and relaxed them, and r²SCAN relaxed their middles further.\nLeft out: 2 because an atom of the melt reached an outer face; 1 because the gap was under 0.2 eV.\nThreshold shift from the blank: −0.44 ± 0.08 V. Single cells scatter by 0.86 V, with quartiles of −0.91, −0.50 and +0.15 V.\nThat is a dipole of −0.16 ± 0.03 D for each added cation, counted positive where the hafnia's side is positive.\nFrom the stack with no layer, the shift would be −0.17 ± 0.08 V. The check against measurements didn't settle which zero is better.\nFormal ionic charges on the same atoms, with no electronic screening, would give −1.56 ± 0.32 V from the blank.\nIn 4 of the cells, HSE06 at fixed atoms moves the shift by −0.00 ± 0.01 V. That isn't included.\nNo measured shift was compared for Ga.\nNo measured shift was compared for Tl.\nGa: effective coordination number 4.0, with Ga–O bonds of 1.86 Å. Of its oxygens, 34% also bind Si and 63% Hf. Its depths have a standard deviation of 1.8 Å.\nTl: effective coordination number 4.6, with Tl–O bonds of 2.77 Å. Of its oxygens, 54% also bind Si and 48% Hf. Its depths have a standard deviation of 1.9 Å.\nAgainst the stack with no layer, Si–O–Si bridges change by −0.6 ± 0.2 a cell, and oxygens on just one Si by +1.4 ± 0.3. Against the blank, whose HfO₂ itself opens about two bridges, they change by +1.4 ± 0.2 and −2.7 ± 0.4.\nThickness added to the stack with no layer: +2.25 ± 0.02 Å. The melt was held 2.16 Å taller, by an assumed 29.8 Å³ for each added cation with its oxygen, so this thickness mostly repeats an input.\nGap of the whole slab: 4.78 ± 0.05 eV, against 5.09 in the blank. It is r²SCAN's mean of 3.75 eV, plus the 1.03 eV that HSE06 adds in 4 of the cells.\nIn r²SCAN the highest filled state lies 83% on O, 12% on Tl, with 23% in the two unmelted outer layers. In r²SCAN the lowest empty state lies 47% on O, 27% on Hf, 14% on Ga, 9% on Tl, with 30% in the two unmelted outer layers. A state's shares are as our DFT code divides it among the atoms, and another division would give other shares.\nEnergy to take in a cation from Ga₂O₃ (space group 12, relaxed in r²SCAN in VASP) and Tl₂O (space group 166, at its PBEsol structure): −0.03 ± 0.03 eV. It includes what the fast quench leaves in the glass.\nr²SCAN's root mean square force on the melted atoms was 0.18 eV/Å before it relaxed them. The largest force left in a cell has a median of 0.10 eV/Å, and is at most 4.57.", "run_times": ["melt and quench of 2 cells with the learned potential PET-MAD, 64 runs (162 atoms): 3,101 to 7,456 s each on 4 vCPUs (AMD EPYC, Intel Xeon).", "r²SCAN relaxation in our DFT code, 126 runs (162 atoms): 112 to 1,014 s each on 16 vCPUs (AMD EPYC, Intel Xeon).", "HSE06 single point in our DFT code, 4 runs (162 atoms): 435 to 557 s each on 16 vCPUs (AMD EPYC)."]}